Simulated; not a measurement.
{"material": "amorphous SiO₂/largely crystalline HfO₂ with an oxide layer of 50% Dy and 50% Zr, at 3.6×10¹⁴ cations/cm²", "family": "thinner and thicker dipole layers between amorphous silica and largely crystalline hafnia", "design": {"dopant": "Dy", "codopant": "Zr", "share": 50, "cations": 4}, "added_cations_1e14_per_cm2": {"Dy": 1.81, "Zr": 1.81}, "method": "Learned potentials made this structure. NEP89 quenched the two films, and PET-MAD relaxed them, and then, with every mass set to 25 u, melted the middle of the stack at 5000 K, held it at 3200 K for 4.5 ps, cooled it to 1400 K in 9 ps and then to 100 K, and relaxed it. r²SCAN in our DFT code at 500 eV (PAW, Γ point, dipole correction) then relaxed it for up to 12 steps, towards 0.12 eV/Å. Atoms tagged 0 stayed where the potentials put them, and those tagged 2 moved as one body. The undoped stacks' and crystalline oxides' values were calculated beforehand in our DFT code, with the same PAW files. A threshold shift is the vacuum step of a blank, which is the same stack with a layer of HfO₂, less this stack's. The learned potential is poor for open 4f shells, so it melted Y in place of Dy, and only the DFT relaxation tells the two apart. There Dy is trivalent, with its 4f electrons held in the core, so their levels are left out of the gap. The blank's layer has as many cations as this one. What HSE06 adds to the blank is taken from a blank with eight. No cell was tested for whether bonds still join the silica to the hafnia.", "check_against_measurements": "At this dose the method failed its check. With La, Al and Y, mean shifts from the blank were 0.165 V off, where predicting no shift gives 0.166, though the three came out in the measured order. From the stack with no layer, which wasn't the check's zero, they were 0.05 V off. The measured values were interpolated or scaled from other doses, and the other elements and quantities are unchecked at this one. Measured with Dy alone, in other stacks: about −0.25 V from a 1 nm cap, of which an unknown share reached the interface (Van Elshocht et al., Journal of Vacuum Science and Technology B 27, 209, 2009). No measured shift was compared for Zr.", "limits": "There is no silicon channel, gate metal or fixed charge, and the layer was put at the interface by hand. The potentials have no explicit long-range electrostatics. PET-MAD's energies favour large dipoles more than r²SCAN's do, so it probably exaggerates differences between layers. The slab's free faces can set its gap. The melt's height is fixed by an assumed volume for each oxide, which the added thickness mostly repeats.", "note": "This is one small glass. Its step scatters from glass to glass by 0.6 to 1.2 V, depending on the layer, so only the mean of many is a prediction. A state's shares are as our DFT code divides it among the atoms, and another division would give other shares.", "caution": "Some of these results are doubtful; see the notes after them.", "zero_of_the_shifts": "The blank only adds HfO₂ to HfO₂, which should shift nothing, yet its vacuum step lies 0.21 ± 0.05 V from that of the stack with no layer, for an unknown cause. So the zero of these shifts is unsure by about that much, and those from the blank were mostly more negative than the measured ones. This layer's mean shift is negative from the blank and positive from the stack with no layer, so the calculation doesn't show which way it moves a threshold.", "threshold_shift_of_all_cells_V": {"mean": -0.064, "standard_error": 0.065, "cells": 128, "mean_from_the_stack_with_no_layer": 0.15}, "r2SCAN": {"vacuum_step_hafnia_less_silica_eV": -1.77, "slab_gap_eV": 3.551, "highest_filled_state_shares": {"Si": 0.03, "O": 0.95, "Hf": 0.01, "Zr": 0.0, "Dy": 0.01}, "lowest_empty_state_shares": {"Si": 0.0, "O": 0.4, "Hf": 0.59, "Zr": 0.01, "Dy": 0.0}, "threshold_shift_V": 0.078, "largest_force_left_eV_per_angstrom": 0.064, "dopants": {"Dy": {"effective_coordination_number": 5.97, "oxygen_bond_angstrom": 2.323, "share_of_its_oxygens_on_Si": 0.73, "share_of_its_oxygens_on_Hf": 0.45}, "Zr": {"effective_coordination_number": 5.69, "oxygen_bond_angstrom": 2.125, "share_of_its_oxygens_on_Si": 0.25, "share_of_its_oxygens_on_Hf": 0.92}}, "Si_O_Si_bridges": 41, "oxygens_on_one_Si": 14, "O_O_bonds": 0}, "structure_from_the_learned_potentials": {"cell_angstrom": [10.5, 10.5, 28.0], "elements": "Si Si O O O Si O Si Si O O Si O O Si O O O O O O Si O O Si Si Si Si O O O Si O O O O Si O Si O O O O O Si O O O Si O O Si O Si O O Si O O O Si O Si O O O O O Si O Si O Hf O Hf O O O O O O O O O Hf Hf Hf Hf O O O O O O O Hf Hf Hf O O O O O Hf Hf O O O O Hf O Hf O O O Hf O Hf Hf O Hf O O Hf O O O O Hf Hf Hf O Hf O O O O O Hf O Hf O O O Zr O O Zr Dy O O O O O Dy", "tags": "11010011101110000100101101000010011000100000001101111100010111110011101111111111112121212122211211222122222122221212212212121221212111212111122211111111111", "positions_angstrom": [[10.253, 1.86, 11.793], [5.7, 7.498, 9.582], [6.332, 1.3, 5.265], [5.426, 4.938, 12.316], [5.314, 8.679, 8.472], [4.929, 1.329, 6.119], [5.021, 1.025, 12.043], [7.904, 3.485, 10.567], [2.61, 7.809, 12.83], [9.841, 3.925, 6.992], [7.932, 4.723, 11.641], [0.077, 9.342, 12.01], [0.935, 2.976, 11.554], [1.359, 10.039, 5.512], [8.41, 9.022, 7.459], [3.289, 8.158, 5.692], [5.456, 6.79, 6.488], [9.029, 2.392, 10.93], [3.045, 9.826, 7.705], [9.927, 9.384, 7.03], [4.423, 6.592, 10.052], [8.284, 3.799, 7.454], [3.035, 2.315, 10.214], [1.369, 8.33, 11.849], [10.483, 0.13, 6.157], [2.078, 10.338, 16.522], [7.74, 1.018, 6.039], [6.879, 6.454, 7.183], [4.402, 2.863, 6.199], [0.426, 1.409, 7.027], [3.784, 8.849, 12.937], [3.821, 6.833, 6.471], [3.861, 0.31, 5.428], [7.282, 1.379, 13.255], [0.125, 0.345, 11.345], [8.003, 7.577, 6.854], [0.567, 2.962, 7.418], [3.082, 6.84, 7.949], [1.746, 3.325, 10.161], [7.867, 2.301, 7.026], [8.279, 9.181, 9.051], [9.19, 0.723, 5.286], [6.716, 6.516, 8.802], [3.444, 5.372, 5.845], [4.472, 10.071, 8.478], [1.948, 3.514, 6.844], [10.454, 9.524, 13.592], [4.033, 10.466, 10.0], [2.856, 9.693, 6.074], [10.038, 2.064, 13.406], [6.57, 2.611, 10.852], [3.363, 5.737, 9.142], [6.586, 8.112, 10.791], [6.6, 1.273, 11.793], [8.104, 3.951, 9.046], [0.556, 2.949, 9.036], [3.469, 4.04, 6.794], [2.064, 0.853, 17.812], [7.447, 10.14, 6.821], [3.154, 6.34, 12.448], [6.926, 5.126, 12.864], [2.651, 0.896, 12.459], [3.96, 5.056, 12.991], [4.268, 5.143, 14.667], [3.98, 4.497, 8.299], [5.157, 0.792, 7.652], [2.19, 4.918, 9.97], [7.332, 0.067, 11.02], [3.598, 1.068, 11.156], [7.414, 4.981, 6.758], [7.872, 9.113, 10.605], [9.197, 8.666, 11.431], [7.846, 6.236, 18.464], [7.347, 7.876, 17.451], [7.581, 1.787, 18.331], [2.533, 5.627, 18.051], [9.664, 3.247, 15.842], [4.807, 0.549, 17.597], [9.533, 8.007, 18.965], [8.827, 8.929, 15.67], [3.394, 9.406, 16.317], [9.257, 2.887, 19.071], [2.34, 9.678, 22.726], [5.411, 8.15, 19.065], [2.338, 2.994, 21.201], [4.023, 2.064, 18.466], [5.837, 8.243, 21.206], [8.925, 9.377, 17.604], [4.088, 6.839, 20.72], [6.093, 5.41, 18.722], [9.339, 9.674, 22.731], [7.587, 9.361, 20.914], [2.337, 1.618, 22.673], [9.789, 5.45, 18.176], [0.687, 9.458, 16.643], [4.09, 0.328, 22.298], [0.201, 8.248, 15.04], [9.984, 5.171, 16.131], [2.338, 6.868, 22.676], [0.588, 9.361, 20.911], [0.591, 6.84, 20.72], [9.593, 0.732, 17.922], [0.588, 4.111, 20.908], [5.838, 2.995, 21.201], [7.589, 0.327, 22.299], [2.336, 4.426, 22.727], [7.586, 6.841, 20.72], [5.914, 2.619, 19.089], [4.087, 1.59, 20.717], [7.588, 5.578, 22.3], [0.59, 1.589, 20.715], [9.338, 2.994, 21.2], [9.537, 6.616, 14.748], [5.839, 4.422, 22.73], [7.215, 10.35, 18.021], [4.088, 5.578, 22.302], [7.589, 1.59, 20.716], [5.319, 9.131, 17.25], [0.589, 5.577, 22.298], [9.338, 6.865, 22.674], [0.522, 1.926, 18.705], [4.088, 4.112, 20.913], [2.345, 8.042, 19.137], [9.338, 8.244, 21.205], [2.104, 0.722, 15.163], [4.091, 9.364, 20.909], [9.338, 1.614, 22.669], [2.025, 7.49, 14.386], [2.339, 8.244, 21.204], [8.329, 2.452, 14.603], [0.589, 0.328, 22.297], [0.843, 6.86, 16.594], [4.395, 6.398, 18.704], [1.475, 4.558, 15.405], [5.838, 9.672, 22.735], [7.101, 2.345, 16.326], [9.339, 4.424, 22.728], [2.224, 2.95, 19.128], [5.375, 3.484, 15.56], [7.872, 5.635, 16.449], [0.94, 6.794, 18.642], [5.839, 1.612, 22.668], [7.589, 4.112, 20.911], [5.835, 6.863, 22.676], [2.73, 6.028, 15.953], [4.25, 3.539, 17.136], [4.435, 7.035, 16.824], [7.472, 7.401, 15.313], [1.881, 2.562, 13.92], [3.102, 3.771, 12.74], [7.143, 4.007, 14.116], [6.027, 8.932, 15.373], [7.068, 6.562, 13.546], [4.436, 2.16, 14.662], [4.134, 10.473, 14.202]]}, "structure_after_r2SCAN": {"cell_angstrom": [10.5, 10.5, 28.0], "elements": "Si Si O O O Si O Si Si O O Si O O Si O O O O O O Si O O Si Si Si Si O O O Si O O O O Si O Si O O O O O Si O O O Si O O Si O Si O O Si O O O Si O Si O O O O O Si O Si O Hf O Hf O O O O O O O O O Hf Hf Hf Hf O O O O O O O Hf Hf Hf O O O O O Hf Hf O O O O Hf O Hf O O O Hf O Hf Hf O Hf O O Hf O O O O Hf Hf Hf O Hf O O O O O Hf O Hf O O O Zr O O Zr Dy O O O O O Dy", "tags": "11010011101110000100101101000010011000100000001101111100010111110011101111111111112121212122211211222122222122221212212212121221212111212111122211111111111", "positions_angstrom": [[10.191, 1.973, 11.776], [5.701, 7.503, 9.576], [6.332, 1.3, 5.265], [5.333, 5.1, 12.189], [5.314, 8.679, 8.472], [4.929, 1.329, 6.119], [4.953, 1.109, 12.02], [7.821, 3.577, 10.562], [2.519, 7.969, 12.699], [9.841, 3.925, 6.992], [7.843, 4.878, 11.554], [0.042, 9.504, 11.897], [0.875, 3.082, 11.534], [1.359, 10.039, 5.512], [8.41, 9.022, 7.459], [3.289, 8.158, 5.692], [5.456, 6.79, 6.488], [8.928, 2.5, 10.986], [3.045, 9.826, 7.705], [9.927, 9.384, 7.03], [4.43, 6.592, 10.031], [8.284, 3.799, 7.454], [2.999, 2.365, 10.164], [1.303, 8.479, 11.686], [10.483, 0.13, 6.157], [1.92, 10.587, 16.439], [7.74, 1.018, 6.039], [6.879, 6.454, 7.183], [4.402, 2.863, 6.199], [0.426, 1.409, 7.027], [3.704, 8.99, 12.835], [3.821, 6.833, 6.471], [3.861, 0.31, 5.428], [7.216, 1.493, 13.214], [0.053, 0.493, 11.219], [8.003, 7.577, 6.854], [0.567, 2.962, 7.418], [3.082, 6.84, 7.949], [1.72, 3.379, 10.149], [7.867, 2.301, 7.026], [8.279, 9.181, 9.051], [9.19, 0.723, 5.286], [6.716, 6.516, 8.802], [3.444, 5.372, 5.845], [4.472, 10.071, 8.478], [1.948, 3.514, 6.844], [10.522, 9.76, 13.472], [4.015, 10.507, 9.982], [2.856, 9.693, 6.074], [9.978, 2.19, 13.388], [6.482, 2.711, 10.836], [3.363, 5.744, 9.131], [6.564, 8.148, 10.786], [6.531, 1.358, 11.756], [8.104, 3.951, 9.046], [0.556, 2.949, 9.036], [3.469, 4.04, 6.794], [1.879, 1.123, 17.713], [7.447, 10.14, 6.821], [3.031, 6.499, 12.29], [6.821, 5.299, 12.752], [2.574, 1.006, 12.397], [3.853, 5.226, 12.828], [4.135, 5.34, 14.494], [3.98, 4.497, 8.299], [5.157, 0.792, 7.652], [2.155, 4.964, 9.928], [7.231, 0.147, 10.955], [3.549, 1.124, 11.108], [7.414, 4.981, 6.758], [7.811, 9.191, 10.587], [9.125, 8.808, 11.459], [7.682, 6.59, 18.276], [7.168, 8.208, 17.227], [7.387, 2.098, 18.186], [2.373, 5.956, 17.932], [9.512, 3.504, 15.779], [4.642, 0.915, 17.358], [9.317, 8.348, 18.762], [8.695, 9.225, 15.45], [3.229, 9.644, 16.244], [9.048, 3.24, 18.864], [2.134, 10.069, 22.507], [5.229, 8.509, 18.859], [2.132, 3.385, 20.982], [3.821, 2.393, 18.259], [5.632, 8.634, 20.988], [8.75, 9.703, 17.383], [3.882, 7.231, 20.502], [5.936, 5.76, 18.569], [9.134, 10.065, 22.512], [7.382, 9.753, 20.695], [2.132, 2.009, 22.454], [9.62, 5.787, 18.011], [0.524, 9.697, 16.543], [3.884, 0.72, 22.079], [0.09, 8.482, 14.913], [9.808, 5.451, 15.978], [2.133, 7.259, 22.457], [0.382, 9.752, 20.692], [0.385, 7.232, 20.501], [9.392, 1.055, 17.749], [0.382, 4.502, 20.689], [5.632, 3.386, 20.982], [7.384, 0.718, 22.08], [2.13, 4.818, 22.508], [7.381, 7.233, 20.501], [5.707, 2.964, 18.88], [3.881, 1.982, 20.498], [7.383, 5.969, 22.081], [0.385, 1.981, 20.496], [9.133, 3.385, 20.982], [9.394, 6.89, 14.582], [5.634, 4.814, 22.511], [7.028, 10.66, 17.818], [3.882, 5.969, 22.083], [7.384, 1.981, 20.497], [5.195, 9.489, 17.069], [0.383, 5.968, 22.08], [9.133, 7.256, 22.455], [0.319, 2.299, 18.466], [3.883, 4.503, 20.694], [2.132, 8.434, 18.924], [9.133, 8.635, 20.986], [1.972, 0.962, 15.081], [3.886, 9.755, 20.69], [9.133, 2.005, 22.45], [1.898, 7.658, 14.237], [2.134, 8.635, 20.985], [8.226, 2.632, 14.525], [0.384, 0.72, 22.078], [0.711, 7.078, 16.403], [4.24, 6.736, 18.502], [1.324, 4.761, 15.251], [5.632, 10.063, 22.516], [6.939, 2.606, 16.184], [9.133, 4.816, 22.509], [2.014, 3.313, 18.902], [5.231, 3.698, 15.393], [7.711, 5.95, 16.282], [0.779, 7.143, 18.442], [5.634, 2.003, 22.449], [7.383, 4.503, 20.692], [5.63, 7.254, 22.457], [2.601, 6.211, 15.795], [4.042, 3.875, 16.927], [4.301, 7.262, 16.605], [7.306, 7.71, 15.118], [1.806, 2.784, 13.825], [3.029, 3.926, 12.552], [7.05, 4.181, 13.989], [5.861, 9.262, 15.178], [6.937, 6.743, 13.419], [4.276, 2.38, 14.522], [3.985, 10.649, 14.103]]}, "notes_on_the_results": {"known_limit": "Where our DFT code holds a lanthanide's 4f shell in the core, it uses pslibrary's PAW files with an added f projector. That projector was set by agreement with VASP, so a repeat in VASP isn't wholly independent. "}, "run_times": ["melt and quench of 2 cells with the learned potential PET-MAD, 64 runs (155 atoms): 1,913 to 5,503 s each on 4 vCPUs (AMD EPYC, Intel Xeon).", "r²SCAN relaxation in our DFT code, 128 runs (155 atoms): 96 to 713 s each on 16 vCPUs (AMD EPYC, Intel Xeon).", "HSE06 single point in our DFT code, 4 runs (155 atoms): 552 to 812 s each on 16 vCPUs (AMD EPYC)."]}